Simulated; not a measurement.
{"formula": "C16H14N4O2S", "space_group": "P-1", "property": "relaxed structure and formation energy", "method": {"name": "r²SCAN+rVV10", "program": "dft", "known_error": "On molecular and organic crystals with hydrogen in our tests, none with a Hubbard U, it put 14 formation energies 0.1 eV per atom below their measured enthalpies, and made volumes 5% too small, on average. Its competing phases and elements may have used any of our builds. Put on one zero, their energies agreed within 0.13 meV per atom in nine of ten, but about one magnetic run in fifty ended in another state."}, "notes": ["The hull is built from a list of measured and predicted phases of these elements, in the same method. Most of those were relaxed by a learned potential and then loosely by DFT, which in a few left the potential's cell as it was.", "The formation energy leaves out zero-point energy, which matters with so much hydrogen.", "The cohesive energy is relative to free atoms, and not to free molecules.", "An organic compound can lie far above the hull and still keep, since its bonds change only over high barriers.", "The groups are judged by their atoms' distances, and leave out bonds to metals.", "A label such as C1 counts that element's sites, in the structure's order.", "The formation energy is relative to graphite, H₂ molecules, O₂ molecules, N₂ molecules and orthorhombic S₈.", "Our list of phases has no other structure of this formula, so none was compared.", "In a crystal of molecules, the gap in r²SCAN+rVV10 was typically 35 to 45% narrower than by G₀W₀ in our tests."], "caution": "Some of these results are doubtful; see the notes after them.", "structure": {"cell": {"a": 6.71, "b": 7.667, "c": 14.021, "alpha": 97.39, "beta": 101.31, "gamma": 98.54}, "sites": [["C", "2i", 0.1147, 0.2066, 0.474], ["C", "2i", 0.1191, 0.8916, 0.1704], ["C", "2i", 0.2008, 0.3486, 0.3333], ["C", "2i", 0.1929, 0.3672, 0.4326], ["C", "2i", 0.2594, 0.5478, 0.0448], ["C", "2i", 0.2734, 0.4955, 0.2936], ["C", "2i", 0.2565, 0.5362, 0.4908], ["C", "2i", 0.2512, 0.5144, 0.8673], ["C", "2i", 0.265, 0.6269, 0.9563], ["C", "2i", 0.2797, 0.6248, 0.1418], ["C", "2i", 0.2582, 0.5848, 0.7817], ["C", "2i", 0.2886, 0.8116, 0.9571], ["C", "2i", 0.2806, 0.7685, 0.7829], ["C", "2i", 0.2965, 0.8813, 0.871], ["C", "2i", 0.3323, 0.6836, 0.4522], ["C", "2i", 0.3437, 0.6627, 0.3537], ["H", "2i", 0.035, 0.8632, 0.5709], ["H", "2i", 0.023, 0.8283, 0.0988], ["H", "2i", 0.0282, 0.8771, 0.2266], ["H", "2i", 0.0994, 0.2417, 0.5497], ["H", "2i", 0.1462, 0.2207, 0.286], ["H", "2i", 0.1727, 0.0318, 0.1683], ["H", "2i", 0.2201, 0.1108, 0.4725], ["H", "2i", 0.2397, 0.372, 0.8664], ["H", "2i", 0.2487, 0.5524, 0.5679], ["H", "2i", 0.2479, 0.4941, 0.7141], ["H", "2i", 0.3034, 0.9026, 0.0249], ["H", "2i", 0.2878, 0.8236, 0.716], ["H", "2i", 0.3163, 1.0249, 0.8732], ["H", "2i", 0.3853, 0.8132, 0.4985], ["O", "2i", 0.3469, 0.1845, 0.7099], ["O", "2i", 0.4208, 1.0064, 0.3508], ["N", "2i", 0.2419, 0.3282, 0.1307], ["N", "2i", 0.2348, 0.3668, 0.043], ["N", "2i", 0.2679, 0.4843, 0.1927], ["N", "2i", 0.2995, 0.8001, 0.1887], ["S", "2i", 0.4499, 0.8394, 0.3011]], "relaxed_in": "r²SCAN+rVV10", "before_relaxation": {"source": "a measured one from the Crystallography Open Database", "space_group": "P-1", "cell": {"a": 7.149, "b": 7.769, "c": 14.105, "alpha": 97.01, "beta": 103, "gamma": 98.63}, "sites": [["C", "2i", 0.1108, 0.209, 0.4691], ["C", "2i", 0.1181, 0.8826, 0.1717], ["C", "2i", 0.1873, 0.3525, 0.3299], ["C", "2i", 0.1878, 0.3684, 0.4286], ["C", "2i", 0.2567, 0.5505, 0.0452], ["C", "2i", 0.2594, 0.4966, 0.2917], ["C", "2i", 0.2596, 0.5321, 0.4879], ["C", "2i", 0.2665, 0.5195, 0.8702], ["C", "2i", 0.2695, 0.6285, 0.9564], ["C", "2i", 0.2713, 0.6245, 0.14], ["C", "2i", 0.2798, 0.5899, 0.7864], ["C", "2i", 0.2883, 0.8097, 0.9566], ["C", "2i", 0.2982, 0.7684, 0.787], ["C", "2i", 0.3035, 0.8783, 0.872], ["C", "2i", 0.3322, 0.677, 0.4507], ["C", "2i", 0.3351, 0.6589, 0.3523], ["H", "2i", 0.0158, 0.8458, 0.5717], ["H", "2i", 0.0362, 0.8359, 0.107], ["H", "2i", 0.0471, 0.8584, 0.2202], ["H", "2i", 0.1008, 0.2448, 0.5351], ["H", "2i", 0.1383, 0.2442, 0.2889], ["H", "2i", 0.1576, 0.0078, 0.177], ["H", "2i", 0.1984, 0.1266, 0.4696], ["H", "2i", 0.2555, 0.3985, 0.869], ["H", "2i", 0.2587, 0.5442, 0.5542], ["H", "2i", 0.2762, 0.5157, 0.7288], ["H", "2i", 0.2906, 0.8847, 0.0137], ["H", "2i", 0.307, 0.8148, 0.7301], ["H", "2i", 0.3174, 0.9994, 0.8727], ["H", "2i", 0.3787, 0.7858, 0.4914], ["O", "2i", 0.3751, 0.1933, 0.7087], ["O", "2i", 0.4157, 0.9973, 0.3502], ["N", "2i", 0.2283, 0.3315, 0.1291], ["N", "2i", 0.2282, 0.3704, 0.042], ["N", "2i", 0.2533, 0.4858, 0.1904], ["N", "2i", 0.2934, 0.7989, 0.1882], ["S", "2i", 0.4371, 0.8334, 0.3005]]}}, "values": {"formation_energy_eV_per_atom": -0.055, "energy_above_hull_meV_per_atom": 274, "cohesive_energy_eV_per_atom": 5.03, "band_gap_eV": 2.87, "gap_is_direct": false, "least_direct_gap_eV": 2.89, "density_g_per_cm3": 1.57, "volume_Å3_per_atom": 9.33, "magnetic_order": "none", "covalent_groups_of_non_metals_per_formula_unit": {"C16H14N4O2S": 1}, "dimensions_of_bonding": 0, "is_polar": false, "nearest_neighbours_Å": {"C–H": 1.08, "N–N": 1.29, "C–N": 1.37, "C–C": 1.38, "O–S": 1.44}, "neighbours": {"C1": "3 H at 1.09 Å and 1 C at 1.50 Å", "C2": "3 H at 1.09 Å and 1 N at 1.48 Å", "C3, C7, C8, C11, C12, C13, C14 and C15": "1 H at 1.08 Å and 2 C at 1.38 to 1.40 Å (C–C–C 119 to 121°)", "C4 and C9": "3 C at 1.39 to 1.50 Å", "C5 and C6": "1 N at 1.37 to 1.40 Å and 2 C at 1.38 to 1.45 Å", "C10": "2 N at 1.37 and 1.39 Å and 1 C at 1.38 Å", "C16": "2 C at 1.39 and 1.40 Å (120° apart) and 1 S at 1.75 Å", "H1, H2, H3, H4, H5, H6, H7, H8, H9, H10, H11, H12, H13 and H14": "1 C at 1.08 to 1.09 Å", "O1 and O2": "1 S at 1.44 Å", "N1": "2 N at 1.29 and 1.35 Å (107° apart)", "N2": "1 N at 1.29 Å and 1 C at 1.37 Å (N–N–C 111°)", "N3": "1 N at 1.35 Å and 2 C at 1.37 and 1.40 Å", "N4": "2 C at 1.39 and 1.48 Å (119° apart) and 1 S at 1.66 Å", "S": "2 O at 1.44 Å (120° apart), 1 N at 1.66 Å and 1 C at 1.75 Å"}, "lowest_mixture_of_other_formulas": [{"formula": "C", "share_of_atoms": 0.405}, {"formula": "(NH4)2S", "space_group": "Fm-3m", "share_of_atoms": 0.297, "formation_energy_eV_per_atom": -0.377, "structure_is_from": "OQMD"}, {"formula": "NH4CH2O2N", "space_group": "Ibam", "share_of_atoms": 0.297, "formation_energy_eV_per_atom": -0.731, "structure_is_from": "the Materials Project"}], "energy_above_that_mixture_meV_per_atom": 274}, "measured": ["Measured at 298 K: a = 7.149 Å, b = 7.769 Å, c = 14.105 Å, α = 97.01°, β = 103.00° and γ = 98.63° (Reddy et al., RSC Advances, 2014; COD 7217003). The relaxed volume is 7.3% smaller. In the measured cell, the relaxed fractional coordinates put every atom but H within 0.21 Å of its measured place, and every H within 0.28 Å. A measured place of H is often rough, above all where it was found with X-rays, which hardly see H and put it too near the atom that it is bonded to."], "notes_on_the_results": {"notes": ["DFT reaches this structure both by itself and after a learned potential has taken the relaxation's first steps. No distortion of lower symmetry was looked for, except any that an order of spins or orbitals brings, so the crystal may be unstable against one.", "Its volume ends 7% smaller and its cell's a ends 6% shorter than in the measured structure from which it began. The calculation leaves out thermal and zero-point expansion.", "The strongest bonds, judged by their lengths, form separate C₁₆H₁₄O₂N₄S groups, and the shortest contact between those is H–H at 2.11 Å. Between atoms other than H it is C–O at 3.21 Å.", "No moments survive from a start with parallel spins.", "The band gap is indirect, from the zone-boundary point k = (0.5, 0, 0) to the zone-boundary point k = (0.5, 0, −0.5). At their nearest, the two edges' k-points lie 0.23 Å⁻¹ apart. The least direct gap lies at the zone-boundary point k = (0.5, 0, −0.5). Here k is in the reciprocal axes of the conventional cell."]}, "run_times": {"relaxation_and_ground_state": ["The learned potential PET-MAD, first guess at the structure, which DFT may not use (74 atoms): 62 s on 4 vCPUs (Intel Xeon).", "r²SCAN+rVV10 single point, 2 runs (74 atoms, 18 k-points, spin-polarised): 31 to 36 s each on 16 vCPUs (Intel Xeon).", "r²SCAN+rVV10 relaxation, 5 runs (74 atoms): from 10 s (18 k-points, 2 steps) to 44 s (72 k-points, 2 steps) on 16 vCPUs, summing to 2.8 min.", "r²SCAN+rVV10 single point with band energies, 3 runs (74 atoms, 18 k-points): from 19 s (bands at 15 k-points) to 34 s (bands at 45 k-points) on 16 vCPUs, summing to 79 s.", "Together these used 87 vCPU-minutes."]}}